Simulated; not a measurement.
{"formula": "BaMo2(PO4)3", "space_group": "R-3c", "property": "phonon spectrum", "method": {"name": "harmonic phonons by finite displacements in r²SCAN+U", "program": "Our DFT code for the forces and phonopy 4.13 for the interpolation, with our own scripts for the force constants and sums", "known_error": "In our tests of r²SCAN, 11 of 136 crystals with a measured structure had an imaginary mode, and in 7 crystals whose lowest mode was at 20i to 73i cm⁻¹, VASP's lay within 9 cm⁻¹ of it."}, "notes": ["The force constants are from frozen waves at 6 distinct wavevectors, on a superlattice that is at least 17 Å across.", "The k-mesh stands for a supercell 37 Å across, and not the 48 or more that we aim at in a metal, to keep within our limits on one calculation's memory and time.", "Its magnetic state has less symmetry than its space group, as has any distortion that comes with it, which can split modes, and where it makes two kinds of one named point, the softer is listed.", "The electrons are smeared by 0.15 eV, which weakens any anomaly that comes from the Fermi surface.", "The zone's boundary is listed only where a wave doubles the cell.", "r²SCAN can invent an imaginary mode in a magnetic metal: in our test it gave a stable ferromagnet (hcp Co) a large one, in two programs.", "The k-points can move a metal's low modes far: in our tests a denser mesh raised one by half in one metal, and made a large imaginary one real in another.", "The spectrum is that of this magnetic state, and weak moments that the real metal lacks could hide an instability.", "A negative frequency is an imaginary one.", "Wavevectors q are in the reciprocal axes of the conventional cell.", "The remaining notes are on the crystal's structure and ground state.", "r²SCAN+U can choose the wrong magnetic order, or give one to a crystal that really has none."], "caution": "Some of these results are doubtful; see the notes after them.", "structure": {"cell": {"a": 8.637, "c": 23.912}, "sites": [["Ba", "6b", 0, 0, 0], ["Mo", "12c", 0, 0, 0.1507], ["P", "18e", 0.2872, 0, 0.25], ["O", "36f", 0.0248, 0.1946, 0.9057], ["O", "36f", 0.0473, 0.2168, 0.1979]], "relaxed_in": "r²SCAN+U (U = 2.7 eV on Mo)", "starting_structure": "a measured one from the Crystallography Open Database"}, "values": {"has_imaginary_modes": null, "most_imaginary_frequency_cm-1": null, "most_imaginary_at": null, "highest_frequency_cm-1": null, "optical_frequencies_at_gamma_cm-1": null, "frequencies_at_zone_boundary_cm-1": null, "dispersion_cm-1": null, "density_of_states": null, "mean_frequency_cm-1": null, "zero_point_energy_meV_per_atom": null, "vibrational_entropy_J_per_K_mol_atoms": null, "isochoric_heat_capacity_J_per_K_mol_atoms": null}, "ground_state": {"method": "r²SCAN+U", "program": "our DFT code", "energy_above_hull_meV_per_atom": 22, "magnetic_order": "ferromagnetic", "kind_of_order_is_decided_in_this_method": false}, "notes_on_the_results": {"notes": ["The imaginary modes weren't calculated again with more k-points, although too few can make one where the bands are steep.", "There are imaginary modes at 6 of the 6 wavevectors that were calculated. The lowest calculated mode is 908i cm⁻¹ at Γ. It has 92% of its kinetic energy on O. O moves furthest. So the crystal, as calculated, would distort at 0 K.", "The sums over the modes don't count as values, since they need every mode to be real. With every imaginary mode, which is 4.4% of all, taken as a real one of the same size, the sums over the zone give a mean frequency of 454 cm⁻¹, a zero-point energy of 84.4 meV per atom, and at 298 K an entropy of 19.6 and a heat capacity of 16.9 J/(K·mol of atoms).", "With a Hubbard U, so large an imaginary mode probably means that the electrons' calculated state is itself unstable, or nearly so, to an order of charges or orbitals that its cell or symmetry leaves out. It then doesn't show that the real crystal distorts. So none of its frequencies counts as a value.", "It's calculated as a metal, without LO–TO splitting, so if the real crystal has a gap, the top of each band of modes may be too low.", "The forces are those of its calculated ferromagnetic order at 0 K.", "The dispersion's lines are in the reciprocal axes of the conventional cell, and run from Γ up to the wave that doubles the primitive cell. A point with * is interpolated, which is least sure for the lowest branches, and can make a real mode imaginary. The moments make some equivalent directions unlike. Each line is only one of those, and its indices don't say which. Only the lowest and the highest modes are listed, and … stands for the rest.", "The remaining notes are on the crystal's structure and ground state.", "Its volume ends 6% larger than in the measured structure from which it began, which is beyond the usual error.", "The magnetic order is undecided, since the lowest states are too close to rank with confidence.", "In its magnetic order, a distortion strains the crystal by up to 0.7% and shifts atoms by up to 0.08 Å, which is averaged out in the structure that is given.", "The ground state's Fermi level lies about 0.2 eV below a gap of about 2.9 eV, with 2 holes between them for every 36 atoms.", "The crystal comes out as a metal with its U, which suits insulators: a U favours moments, and an order of charges or orbitals that would open a gap can be missed."]}, "run_times": {"this_property": ["Our DFT code, r²SCAN+U single point, 254 runs (spin-polarised): from 65 s (36 atoms, 128 k-points) to 20 min (72 atoms, 64 k-points) on 16 vCPUs, summing to 38 h.", "phonopy, phonon spectrum and thermal properties from given force constants (36 atoms): 6 s on 4 vCPUs (Intel Xeon).", "phonopy, phonon density of states from given force constants (36 atoms): 3 s on 4 vCPUs (Intel Xeon).", "phonopy, phonon dispersion from given force constants (36 atoms): 2 s on 4 vCPUs (Intel Xeon).", "Together these used 602 vCPU-hours."]}}